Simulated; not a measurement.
{"formula": "Ba2PuO2(PO4)2", "space_group": "C2/m", "property": "refractive index and optical absorption", "method": {"name": "r²SCAN by independent particles, moved to HSE06's gap, without excitons, local fields, phonons or spin–orbit coupling", "program": "dft", "known_error": "We have no test on magnets, and in our tests on 54 other crystals with direct gaps over 1.2 eV, it missed the refractive index measured below the gap by 3% on average."}, "notes": ["In a magnet one shift for all transitions is crude, and those within an ion's own shell, which colour many such crystals, are missing. With Pu, spin–orbit coupling could lower the edge by anything from almost nothing to about 1.2 eV, and no value from this spectrum is corrected for that. If p, d or f levels of Pu form a band edge, spin–orbit coupling mixes them, which can brighten a weak or forbidden transition, though not one that parity forbids, and can shrink the spread between polarisations. r²SCAN misplaces the f levels of Pu, so the transitions from or to them are unreliable.", "Spin–orbit coupling, which is left out, splits a partly filled f shell, and may change the gap and this spectrum markedly.", "The onsets share the error of HSE06's gap. We have no test on such magnets, and in our tests on four magnetic dioxides of actinides HSE06 missed the measured gap by 0.3 eV on average.", "Coordinates of k are in the reciprocal axes of the conventional cell.", "The remaining notes are on the crystal's structure and ground state.", "A partly filled 5f shell has several states in r²SCAN, and a calculation can end in one that is up to 0.1 eV per atom above the lowest, with another gap and another ranking of the magnetic orders.", "r²SCAN puts the filled 5f levels of plutonium too high and the empty ones too low, so the real gap may be much wider than r²SCAN's, as it was by 1.5 to 2 eV in our tests of three dioxides.", "With spin–orbit coupling a gap in r²SCAN is usually too narrow, so it needn't be nearer the real one than the gap without.", "r²SCAN can choose the wrong magnetic order, or give one to a crystal that really has none."], "caution": "The crystal's structure or ground state is in some doubt; see the notes after the results.", "structure": {"cell": {"a": 12.49, "b": 5.507, "c": 6.967, "beta": 102.84}, "sites": [["Ba", "4i", 0.3357, 0, 0.2929], ["Pu", "2a", 0, 0, 0], ["P", "4i", 0.352, 0, 0.7786], ["O", "4i", 0.0197, 0, 0.759], ["O", "4i", 0.2417, 0, 0.6318], ["O", "4i", 0.4479, 0, 0.6776], ["O", "8j", 0.1412, 0.2753, 0.0813]], "relaxed_in": "r²SCAN", "starting_structure": "a guess, made by putting other elements into another crystal's structure, and relaxing or resizing it with learned potentials"}, "values": {"refractive_index_at_long_wavelengths": 1.77, "electronic_permittivity": 3.13, "refractive_index_at_589_nm": 1.81, "refractive_index_at_589_nm_by_polarisation": {"nearly perpendicular to the bc plane": 1.78, "along b": 1.79, "at 5° from c": 1.87}, "birefringence_at_long_wavelengths": 0.098, "birefringence_at_589_nm": 0.09, "abbe_number": 22, "onset_of_direct_absorption_at_1_per_μm_eV": 3.29, "onset_above_band_gap_eV": 0.2, "onset_of_direct_absorption_at_10_per_μm_eV": 3.61, "direct_absorption_at_589_nm_per_μm": 0, "efficiency_of_an_ideal_solar_cell_0.5_μm_thick_by_direct_absorption_percent": 2.1}, "ground_state": {"method": "r²SCAN", "program": "dft", "energy_above_hull_meV_per_atom": 0, "magnetic_order": "ferromagnetic", "kind_of_order_is_decided_in_this_method": false}, "notes_on_the_results": {"notes": ["Every transition is moved up by 1.41 eV, which makes the least direct gap 3.12 eV, as in HSE06. The band gap in HSE06 is 3.09 eV, and without phonons nothing is absorbed between the two.", "The transition across r²SCAN's least direct gap, at the zone-boundary point k = (0.5, 0.5, −0.5), is forbidden or nearly so: its Kane energy 2|p|²/m is under 0.01 eV. No transition at that point up to 3.0 eV higher has a mean Kane energy of 1 eV.", "Some polarisation reaches 1 per μm at 3.22 eV, and at 3.55 eV all of them do, a spread of 0.33 eV. The first polarisation lies along b and the last at 38° from a, 90° apart. In between, the strongest absorption falls back to 0.68 per μm, at 3.38 eV.", "Up to 10 eV, the mean ε₂, smoothed by 0.1 eV, has 6 peaks, of which the lowest in energy and the most prominent are 1.3 at 4.0 eV, 1.1 at 6.5 eV, 1.8 at 8.0 eV and 1.7 at 8.9 eV.", "Sunlight (AM1.5G) offers 1.4 mA/cm² above the band gap of 3.09 eV, of which a film 500 nm thick on a mirror, with no reflection at its front, absorbs 0.8. With only the radiative loss of a perfect absorber with that gap, a film's efficiency would be 2.1%.", "The remaining notes are on the crystal's structure and ground state.", "The ground state's moments on plutonium are the spins alone, without the orbital moments that spin–orbit coupling brings. The real moments on plutonium, and their order, may be quite different, or they may vanish.", "The magnetic order is undecided, since the lowest states are too close to rank with confidence."]}, "run_times": {"this_property": ["HSE06 single point with band energies, 2 runs (15 atoms, 36 k-points, bands at 3 k-points, spin-polarised): 1.9 to 2.7 min each on 16 vCPUs (AMD EPYC).", "PBEsol+U single point, 2 runs (15 atoms, 15 k-points, spin-polarised): 17 to 28 s each on 4 vCPUs (Intel Xeon).", "PBEsol+U search for the lowest filling of the orbitals (15 atoms, 15 k-points, spin-polarised, light settings): 56 s on 4 vCPUs (Intel Xeon).", "r²SCAN single point with independent-particle optics, 2 runs (15 atoms, 240 k-points, spin-polarised): 68 s (1 k-point for the optics, 45 empty bands) and 8.3 min (71 empty bands, k·p interpolation between the k-points) on 16 vCPUs.", "Together these used 3.9 vCPU-hours."]}}